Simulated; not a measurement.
{"formula": "Mn5Co6As", "space_group": "Immm", "property": "Bader charges", "method": {"name": "r²SCAN, with Bader's analysis of the density", "program": "our DFT code", "known_error": "In our tests on over 100 crystals, our DFT code's and VASP's mean charges of an element differed by 0.01 e in the median, and by about 0.3 e at most, in perchlorates, where our DFT code's match a calculation with all the electrons."}, "notes": ["Sites are numbered by element in the order of the structure's list, and are given only where an element's atoms differ by 0.05 e or more.", "A Bader charge is not an oxidation state: in a salt it's usually smaller, and in an alloy it also counts how the atoms share the space.", "Our own script averages the atoms' charges, and gives any maximum of the density on a bond between two like atoms of a non-metal or metalloid to those atoms.", "Electrons between the atoms, as in an electride, count as an atom's unless the density has a maximum there.", "The remaining notes are on the crystal's structure and ground state.", "r²SCAN puts the magnetic metals Cr, Fe and Co too low in energy beside many of their compounds, so one that has been made can seem unstable, most of all where that element is among its competing phases.", "r²SCAN can give a metal moments that are too large, or that the real one lacks, and can choose the wrong order.", "r²SCAN's large moments on Mn made several metals' volumes over 5% too large in our tests."], "values": {"mean_charges_e": {"Mn": 0.51, "Co": -0.36, "As": -0.41}, "charges_of_unlike_sites_e": {"Co1": -0.31, "Co2": -0.39}, "mean_basin_volumes_Å3": {"Mn": 10.4, "Co": 12.0, "As": 14.6}}, "structure": {"cell": {"a": 4.023, "b": 5.7, "c": 12.108}, "sites": [["Mn", "2a", 0, 0, 0], ["Mn", "4i", 0, 0, 0.3302], ["Mn", "4j", 0.5, 0, 0.1664], ["Co", "4h", 0, 0.2471, 0.5], ["Co", "8l", 0, 0.2516, 0.1658], ["As", "2d", 0.5, 0, 0.5]], "relaxed_in": "r²SCAN", "starting_structure": "a guess, made by putting other elements into another crystal's structure, and relaxing or resizing it with learned potentials"}, "ground_state": {"method": "r²SCAN", "program": "our DFT code", "energy_above_hull_meV_per_atom": 41, "magnetic_order": "ferromagnetic"}, "run_times": {"this_property": ["Our DFT code, r²SCAN single point with Bader charges (12 atoms, 576 k-points, spin-polarised): 44 s on 16 vCPUs (AMD EPYC)."]}}